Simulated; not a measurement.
{"formula": "Ba4Ta2O9", "space_group": "P6_3/m", "property": "surface energy and band edges", "of": {"face": "(0 0 0 1)", "termination": "half a plane of Ba, with 3 O at 1.79 Å beneath it as cut"}, "method": {"name": "r²SCAN on a slab, with HSE06 for the band edges that are marked so", "program": "dft", "known_error": "In our tests on ten faces, ionisation energies were on average 0.4 eV off in HSE06 and 0.8 in r²SCAN, and up to 1.1 and 1.7 too low (MgO), and seven faces' affinities 0.3 and 0.4 eV off on average, and up to 0.9 and 1.2; the surface energy is untested."}, "notes": ["The cut leaves half of one plane on each side, and a face that ends in a whole plane can have very different values.", "The cut breaks 9.3 Ba–O (2.63 Å) bonds per nm², for the two new faces together.", "The slab is bare and stoichiometric. A learned potential (PET-OMat) chose its cut and starting positions, from which r²SCAN relaxed it, with its middle held. A reconstruction may have been missed.", "The values leave out spin–orbit coupling.", "The remaining notes are on the crystal's structure and ground state.", "In a wide-gap oxide of Ti, V, Nb, Ta, Mo or W, the gap in r²SCAN is typically 0 to 15% below the measured edge of absorption, by our tests."], "structure": {"cell": {"a": 6.095, "c": 16.527}, "sites": [["Ba", "2a", 0, 0, 0.25], ["Ba", "2b", 0, 0, 0], ["Ba", "4f", "1/3", "2/3", 0.1336], ["Ta", "4f", "1/3", "2/3", 0.6596], ["O", "6h", 0.4738, 0.046, 0.25], ["O", "12i", 0.109, 0.3562, 0.6084]], "relaxed_in": "r²SCAN", "starting_structure": "a calculated one from the Materials Project", "slab": {"atoms": 120, "thickness_A": 33.1, "surface_cell": {"a": 6.09, "b": 10.56, "gamma": 90.0}}}, "values": {"surface_energy_J_per_m2": 0.66, "ionisation_energy_eV": 3.58, "electron_affinity_eV": -1.02, "ionisation_energy_hse06_eV": 4.26, "electron_affinity_hse06_eV": -1.33, "tensile_surface_stress_averaged_over_directions_N_per_m": 0.3, "outer_atoms_move_out_from_slab_middle_A": {"Ba": -0.31}}, "ground_state": {"method": "r²SCAN", "program": "dft", "energy_above_hull_meV_per_atom": 0, "magnetic_order": "none"}, "notes_on_the_results": {"notes": ["The slab's lowest empty level lies 1.5 eV below the crystal's conduction band. It isn't counted as a state of the face, since it is bound by under 0.7 eV, if at all, and so probably spreads into the vacuum."]}, "run_times": {"this_property": ["The learned potential PET-OMat, first guess at the structure, which DFT may not use (30 atoms): 13 s on 4 vCPUs (AMD EPYC).", "The learned potential PET-OMat, screening and relaxations of candidate slabs, 4 runs: from 2.4 min (at most 128 atoms, 1 face) to 10 min (at most 128 atoms, 11 faces) on 16 vCPUs, summing to 23 min.", "r²SCAN relaxation in a fixed cell, 6 runs (cell with vacuum): from 3.2 min (60 atoms, 6 k-points, 8 steps) to 93 min (180 atoms, 3 k-points, 24 steps) on 16 vCPUs, summing to 2.3 h.", "r²SCAN single point, 8 runs: from 19 s (60 atoms, 16 k-points) to 15 min (180 atoms, 4 k-points, cell with vacuum) on 16 vCPUs, summing to 27 min.", "r²SCAN single point, 3 runs: from 19 s (30 atoms, 32 k-points) to 2.8 min (60 atoms, 2 k-points, cell with vacuum) on 4 vCPUs (AMD EPYC), summing to 3.5 min.", "r²SCAN single point with band energies, 3 runs (cell with vacuum): from 5.0 min (90 atoms, 8 k-points, bands at 14 k-points) to 21 min (180 atoms, 4 k-points, bands at 11 k-points) on 16 vCPUs, summing to 35 min.", "r²SCAN single point with band energies, 2 runs (30 atoms, bands at 1 k-point): 13 s (18 k-points) and 13 s (32 k-points) on 4 vCPUs (AMD EPYC).", "HSE06 single point with band energies (30 atoms, 18 k-points, bands at 1 k-point): 99 s on 16 vCPUs (AMD EPYC).", "HSE06 single point, 2 runs (60 atoms, cell with vacuum): 21 min (2 k-points) and 22 min (4 k-points) on 16 vCPUs.", "Together these used 71 vCPU-hours.", "These runs were for 3 cuts of its faces together."]}}